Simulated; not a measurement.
{"material": "Hf0.5Zr0.5O2 with Al on 6.25% of the cation sites and compensating vacancies on 1.56% of the O sites, as a (001) film at -2% biaxial strain", "series": ["Hf0.5Zr0.5O2 with 2 Al on cation sites and 1 anion vacancy, in a cell of 32 formula units, as a (001) film: the strain changes", "Fluorite oxides with 2 Al on cation sites and 1 anion vacancy, in a cell of 32 formula units, as a (001) film at -2% strain: the host changes", "Hf0.5Zr0.5O2 with 2 X on cation sites and 1 anion vacancy, in a cell of 32 formula units, as a (001) film at -2% strain: the element X changes", "Hf0.5Zr0.5O2 with 2n Al on cation sites and n anion vacancies, in a cell of 32 formula units, as a (001) film at -2% strain: the number n changes"], "method": "Plane-wave PAW DFT in our DFT code, with static nuclei, in a neutral periodic cell of 32 formula units, Hf15Zr15Al2O63. Structures were searched with the learned potential PET-MAD, which also proposed the steps, and relaxed on r²SCAN+rVV10's forces at the k-point (¼, ¼, ¼). Values in r²SCAN, PBEsol and LDA are each relaxed again in that functional, on its own lattice, and HSE06's are single points on the r²SCAN+rVV10 structures. Energies, gaps and charges are taken on four k-points that include Γ, after a search for lower electronic states, which also tries spin in the main method, and in the others if the gap is narrow. A gap is between the last filled and the first empty level there, a defect's included. The smooth cutoff is centred at 570 eV, or 510 eV in HSE06. The film is a bulk cell with no surfaces, whose plane is held at this strain from the same composition's stress-free polar phase (positive is tensile). It can stretch and shear out of that plane. The polar phase's long axis is a, its polar and spacer layers alternate along b, and its polar axis is c. Space groups are those of the pure oxides. Each phase was tested for a plateau by relaxing its atoms further, towards 0.001 eV/Å, and then its cell if they moved, and any fall of over 0.5 meV per formula unit was kept. The cations are in one fixed quasi-random arrangement. Coordinations are Hoppe's effective ones, with their weighted bond lengths. PET-MAD tried each compensating vacancy or guest anion on each site in turn, separately in each stress-free phase. The search for the tetragonal phase leans against forms in which Hf and Zr lose their eighth bond, and of two searches for a sevenfold phase, one that keeps it whole is preferred to one that half collapses. Each rival phase is clamped to the same plane, in the lowest of the orientations that fit it best. The polar phase has the film's named orientation, and is listed again in its own lowest one, which is the fair match for its rivals. Lattices are in the first one's axes. The orientations that are tried follow the pure phase's shape and symmetry, so with dopants or vacancies an untried one can lie lower. The other methods keep the main one's orientations, which needn't be their lowest, as the functionals differ in how far they favour a denser one. A phase that wasn't found may last in an orientation that fits less well. Two cells' levels are lined up by the mean electrostatic potential at their O atoms. There is no vibrational, surface or interface energy.", "known_errors": ["The checks against measurements give mean differences, for r²SCAN+rVV10 unless another method is named. Our marks were set beforehand. A value's is in brackets, and changes between compositions or stresses have to be within 50% of their size, with 80% going the right way.", "The polar phase's lattice constants, against measured ones of HfO2 with Ce, Y or Zr and of ZrO2: 0.6% off on 16 values (mark 1%). This met our marks.", "The HSE06 gap, against a film of Hf0.5Zr0.5O2: 6% too high on 1 value (mark 10%). This met our marks.", "The tetragonal phase's energy over the monoclinic's at 0 K, against the heats of that change in hot HfO2 and ZrO2: 28% too high on 2 values (mark 30%); the change is 98% off. This missed our marks.", "Whether the dopants with which one lab found a high remanent polarisation (Y, La, Sr, Ba, Nd, Sm and Er) favour polar over monoclinic HfO2, at 6.25%, more than those with a low one (Al, Ga, In, Mg, Co and Ni): 42 of 42 pairs go the right way. This met our marks. The order within either group wasn't tested.", "Which way HfO2's phases move with more Y, Sr, Ba, Mg or Ce, against experiment: 5 of 6 go the right way. This met our marks. The wrong one is Mg's.", "Other dopants weren't checked, nor the effects of vacancies or strain.", "VASP's r²SCAN+rVV10 differs by 6% on 23 energies (of 36 meV per formula unit on average).", "In undoped crystals, on 33 energies (of 47 meV per formula unit on average), the differences from the RPA are 6% for r²SCAN+rVV10, 33% for r²SCAN, 13% for PBEsol, 35% for LDA and 50% for HSE06.", "A doped cell's stress-free phases are searched twice, the second time harder. So a lower form may remain.", "Another quasi-random arrangement of the dopants changed 84 energies between phases by 24% on average, and 28 meV per formula unit at most."], "energy_over_the_polar_phase_meV_per_formula_unit": {"monoclinic (P2₁/c)": {"r²SCAN+rVV10": -23.8, "r²SCAN": -38.5, "PBEsol": -39.0, "LDA": -26.1, "HSE06": -46.3, "methods_agree_on_the_sign": "yes"}, "antipolar orthorhombic (Pbca)": {"r²SCAN+rVV10": -25.9, "r²SCAN": -19.1, "PBEsol": -24.4, "LDA": -29.6, "HSE06": -22.0, "methods_agree_on_the_sign": "yes"}, "tetragonal (P4₂/nmc)": {"r²SCAN+rVV10": 11.5, "r²SCAN": 14.4, "PBEsol": 10.9, "LDA": -2.9, "HSE06": 11.1, "methods_agree_on_the_sign": "no"}, "best-oriented polar": {"r²SCAN+rVV10": -18.9, "r²SCAN": -16.7, "PBEsol": -18.5, "LDA": -21.5, "HSE06": -23.4, "methods_agree_on_the_sign": "yes"}}, "lowest_of_these": {"r²SCAN+rVV10": "antipolar", "r²SCAN": "monoclinic", "PBEsol": "monoclinic", "LDA": "antipolar", "HSE06": "monoclinic"}, "changes": {"from": "Hf0.5Zr0.5O2 with Al on 6.25% of the cation sites and compensating vacancies on 1.56% of the O sites, as a (001) film at 0% biaxial strain", "the monoclinic (P2₁/c) phase's energy over that of the polar phase in the film's named orientation, in meV per formula unit": {"r²SCAN+rVV10": -0.2, "r²SCAN": -1.9, "PBEsol": 2.0, "LDA": 3.8, "HSE06": 0.2, "methods_agree_on_the_sign": "too close to tell"}, "the antipolar orthorhombic (Pbca) phase's energy over that of the polar phase in the film's named orientation, in meV per formula unit": {"r²SCAN+rVV10": -26.9, "r²SCAN": -25.7, "PBEsol": -26.0, "LDA": -28.4, "HSE06": -32.4, "methods_agree_on_the_sign": "yes"}, "the tetragonal (P4₂/nmc) phase's energy over that of the polar phase in the film's named orientation, in meV per formula unit": {"methods_agree_on_the_sign": "no", "note": "In the other case the tetragonal cell has lost many of its eighth bonds."}, "the best-oriented polar phase's energy over that of the polar phase in the film's named orientation, in meV per formula unit": {"r²SCAN+rVV10": -18.9, "r²SCAN": -16.7, "PBEsol": -18.5, "LDA": -21.5, "HSE06": -23.4, "methods_agree_on_the_sign": "yes"}, "the polar phase's gap, in eV": {"r²SCAN+rVV10": 0.09, "r²SCAN": 0.08, "PBEsol": 0.07, "LDA": 0.06, "HSE06": 0.1, "methods_agree_on_the_sign": "yes"}, "the polar phase's last filled and first empty levels, in eV": {"HSE06": [0.09, 0.19]}}, "phases": {"polar orthorhombic (Pca2₁)": {"search": "PET-MAD relaxed 17 starts, of which 17 kept this phase, and r²SCAN+rVV10 refined 1.", "r²SCAN+rVV10": {"a_b_c_A": [5.135, 4.919, 5.114], "angles_deg": [90.3, 90.5, 90.0], "volume_per_cation_site_A3": 32.29, "by_element": {"Al": {"coordination": 5.2, "bond_A": 1.909}, "Hf": {"coordination": 6.7, "bond_A": 2.115, "bader_charge_e": 2.72}, "Zr": {"coordination": 6.6, "bond_A": 2.122, "bader_charge_e": 2.68}, "O": {"coordination": 3.3, "bond_A": 2.102, "bader_charge_e": -1.37}}, "mean_anion_shifts_from_fluorite_A": {"tetragonal_along_a": 0.332, "polar_along_c": 0.255, "antipolar_along_c": 0.259}, "mean_stress_in_the_plane_GPa": -9.3, "rms_shift_from_the_pure_phase_A": 0.15}, "r²SCAN": {"a_b_c_A": [5.155, 4.929, 5.125], "angles_deg": [90.3, 90.4, 90.0]}, "PBEsol": {"a_b_c_A": [5.126, 4.914, 5.109], "angles_deg": [90.3, 90.5, 90.0]}, "LDA": {"a_b_c_A": [5.075, 4.878, 5.071], "angles_deg": [90.3, 90.6, 90.0]}, "gap_eV": {"r²SCAN+rVV10": 4.14, "r²SCAN": 4.15, "PBEsol": 3.67, "LDA": 3.67, "HSE06": 5.27}, "lowest_sites_found": [{"what": "anion vacancy", "bonded_sites": ["Al", "Zr", "Zr"]}]}, "monoclinic (P2₁/c)": {"search": "PET-MAD relaxed 20 starts, of which 20 kept this phase, and r²SCAN+rVV10 refined 4.", "r²SCAN+rVV10": {"a_b_c_A": [5.135, 4.919, 5.337], "angles_deg": [97.7, 90.2, 90.0], "volume_per_cation_site_A3": 33.4, "by_element": {"Al": {"coordination": 5.2, "bond_A": 1.922, "bader_charge_e": 2.59}, "Hf": {"coordination": 6.6, "bond_A": 2.108, "bader_charge_e": 2.71}, "Zr": {"coordination": 6.5, "bond_A": 2.113, "bader_charge_e": 2.67}, "O": {"coordination": 3.3, "bond_A": 2.098, "bader_charge_e": -1.36}}, "mean_stress_in_the_plane_GPa": -8.3}, "r²SCAN": {"a_b_c_A": [5.155, 4.929, 5.366], "angles_deg": [98.0, 90.5, 90.0]}, "PBEsol": {"a_b_c_A": [5.126, 4.914, 5.342], "angles_deg": [98.0, 90.2, 90.0]}, "LDA": {"a_b_c_A": [5.075, 4.878, 5.295], "angles_deg": [98.0, 90.2, 90.0]}, "gap_eV": {"r²SCAN+rVV10": 4.23, "r²SCAN": 4.3, "PBEsol": 3.69, "LDA": 3.67, "HSE06": 5.35}, "last_filled_and_first_empty_levels'_shifts_from_the_polar_phase_eV": {"HSE06": [-0.05, 0.04]}, "lowest_sites_found": [{"what": "anion vacancy", "bonded_sites": ["Al", "Hf", "Zr"], "nearest_dopant_A": 2.0}]}, "antipolar orthorhombic (Pbca)": {"search": "PET-MAD relaxed 18 starts, of which 18 kept this phase, and r²SCAN+rVV10 refined 1.", "r²SCAN+rVV10": {"a_b_c_A": [5.135, 4.919, 5.22], "angles_deg": [90.5, 90.1, 90.0], "volume_per_cation_site_A3": 32.96, "by_element": {"Al": {"coordination": 4.8, "bond_A": 1.909, "bader_charge_e": 2.59}, "Hf": {"coordination": 6.8, "bond_A": 2.131, "bader_charge_e": 2.73}, "Zr": {"coordination": 6.6, "bond_A": 2.14, "bader_charge_e": 2.68}, "O": {"coordination": 3.3, "bond_A": 2.117, "bader_charge_e": -1.37}}, "mean_stress_in_the_plane_GPa": 0.2}, "r²SCAN": {"a_b_c_A": [5.155, 4.929, 5.23], "angles_deg": [90.5, 90.2, 90.0]}, "PBEsol": {"a_b_c_A": [5.126, 4.914, 5.215], "angles_deg": [90.5, 90.0, 90.0]}, "LDA": {"a_b_c_A": [5.075, 4.878, 5.176], "angles_deg": [90.5, 89.9, 90.0]}, "gap_eV": {"r²SCAN+rVV10": 4.17, "r²SCAN": 4.21, "PBEsol": 3.65, "LDA": 3.62, "HSE06": 5.32}, "last_filled_and_first_empty_levels'_shifts_from_the_polar_phase_eV": {"HSE06": [-0.07, -0.02]}, "lowest_sites_found": [{"what": "anion vacancy", "bonded_sites": ["Al", "Zr", "Zr"]}]}, "tetragonal (P4₂/nmc)": {"search": "PET-MAD relaxed 26 starts, of which 26 kept this phase, and r²SCAN+rVV10 refined 4.", "r²SCAN+rVV10": {"a_b_c_A": [5.135, 4.919, 5.096], "angles_deg": [89.6, 89.1, 90.0], "volume_per_cation_site_A3": 32.17, "by_element": {"Al": {"coordination": 4.0, "bond_A": 1.816, "bader_charge_e": 2.59}, "Hf": {"coordination": 6.5, "bond_A": 2.118, "bader_charge_e": 2.73}, "Zr": {"coordination": 6.7, "bond_A": 2.138, "bader_charge_e": 2.69}, "O": {"coordination": 3.2, "bond_A": 2.102, "bader_charge_e": -1.37}}, "mean_stress_in_the_plane_GPa": -8.4, "rms_shift_from_the_pure_phase_A": 0.16, "share_of_Hf_and_Zr_with_eight_bonds_of_those_that_vacancies_allow": 0.95}, "r²SCAN": {"a_b_c_A": [5.155, 4.929, 5.115], "angles_deg": [89.7, 88.9, 90.0]}, "PBEsol": {"a_b_c_A": [5.126, 4.914, 5.088], "angles_deg": [89.5, 89.1, 90.0]}, "LDA": {"a_b_c_A": [5.075, 4.878, 5.044], "angles_deg": [89.6, 89.3, 90.0]}, "gap_eV": {"r²SCAN+rVV10": 4.59, "r²SCAN": 4.61, "PBEsol": 4.06, "LDA": 4.03, "HSE06": 5.74}, "last_filled_and_first_empty_levels'_shifts_from_the_polar_phase_eV": {"HSE06": [-0.18, 0.3]}, "lowest_sites_found": [{"what": "anion vacancy", "bonded_sites": ["Al", "Hf", "Hf", "Hf"]}]}, "best-oriented polar": {"search": "PET-MAD relaxed 18 starts, of which 18 kept this phase, and r²SCAN+rVV10 refined 1.", "r²SCAN+rVV10": {"a_b_c_A": [5.135, 4.919, 5.258], "angles_deg": [89.9, 90.2, 90.0], "volume_per_cation_site_A3": 33.2, "by_element": {"Al": {"coordination": 5.0, "bond_A": 1.905, "bader_charge_e": 2.59}, "Hf": {"coordination": 6.6, "bond_A": 2.125, "bader_charge_e": 2.73}, "Zr": {"coordination": 6.5, "bond_A": 2.134, "bader_charge_e": 2.68}, "O": {"coordination": 3.3, "bond_A": 2.112, "bader_charge_e": -1.37}}, "mean_stress_in_the_plane_GPa": -0.4}, "r²SCAN": {"a_b_c_A": [5.155, 4.929, 5.277], "angles_deg": [89.9, 90.2, 90.0]}, "PBEsol": {"a_b_c_A": [5.126, 4.914, 5.248], "angles_deg": [89.9, 90.3, 90.0]}, "LDA": {"a_b_c_A": [5.075, 4.878, 5.197], "angles_deg": [89.9, 90.4, 90.0]}, "gap_eV": {"r²SCAN+rVV10": 4.04, "r²SCAN": 4.06, "PBEsol": 3.58, "LDA": 3.6, "HSE06": 5.16}, "last_filled_and_first_empty_levels'_shifts_from_the_polar_phase_eV": {"HSE06": [-0.1, -0.21]}}, "non-polar orthorhombic (Pbcn)": {"not_found": "It wasn't found without stress, so it wasn't tried as a film."}}, "r²SCAN+rVV10_structure_of_the_polar_phase": {"cell_A": [[10.271, 0.0, 0.0], [0.0, 9.837, 0.0], [-0.091, -0.049, 10.227]], "fractional_positions": {"Al": "0.9974 0.0084 0.0059; 0.2172 0.4948 0.2701", "Hf": "0.0166 0.0080 0.5023; 0.9867 0.2325 0.7592; 0.0143 0.5062 0.5014; 0.9973 0.7464 0.2482; 0.2658 0.2406 0.5005; 0.2642 0.7316 0.4857; 0.4809 0.2508 0.2510; 0.4828 0.2471 0.7514; 0.5243 0.5123 0.9953; 0.5152 0.5096 0.4935; 0.4888 0.7389 0.2474; 0.7317 0.0106 0.7495; 0.7663 0.2395 0.9987; 0.7668 0.2393 0.5010; 0.7736 0.7476 0.9995", "Zr": "0.9856 0.2394 0.2496; 0.0213 0.5089 0.0059; 0.9828 0.7452 0.7501; 0.2320 0.0103 0.2446; 0.2455 0.0073 0.7471; 0.2613 0.2491 0.0113; 0.2323 0.5106 0.7456; 0.2693 0.7303 0.0139; 0.5098 0.0133 0.9968; 0.5147 0.0086 0.4958; 0.4791 0.7403 0.7415; 0.7336 0.0116 0.2451; 0.7407 0.5094 0.2490; 0.7357 0.5103 0.7472; 0.7665 0.7408 0.4959", "O": "0.1299 0.1487 0.1317; 0.1177 0.1415 0.3812; 0.1355 0.1473 0.6325; 0.1102 0.0947 0.8899; 0.0683 0.4103 0.1883; 0.1835 0.4081 0.4317; 0.0626 0.4084 0.6834; 0.1823 0.4080 0.9210; 0.1507 0.6278 0.1385; 0.1162 0.6339 0.3733; 0.1305 0.6468 0.6228; 0.1218 0.6590 0.8822; 0.0827 0.8961 0.1304; 0.1724 0.8966 0.4068; 0.0730 0.9089 0.6776; 0.3816 0.1121 0.1270; 0.3660 0.1024 0.3750; 0.3834 0.1053 0.6266; 0.3597 0.1214 0.8758; 0.3133 0.3569 0.1883; 0.4359 0.3343 0.4355; 0.3160 0.3416 0.6781; 0.4357 0.3444 0.9333; 0.4021 0.6201 0.1095; 0.3610 0.5938 0.3567; 0.3793 0.6023 0.6148; 0.3712 0.6066 0.8698; 0.3259 0.8462 0.1759; 0.4322 0.8334 0.4253; 0.3149 0.8404 0.6590; 0.3823 0.8698 0.9051; 0.6297 0.1500 0.1224; 0.6179 0.1489 0.3728; 0.6316 0.1478 0.6249; 0.6131 0.1469 0.8744; 0.5682 0.4155 0.1801; 0.6857 0.4119 0.4335; 0.5648 0.4154 0.6800; 0.6912 0.4130 0.9289; 0.6459 0.6475 0.1237; 0.6186 0.6442 0.3723; 0.6288 0.6486 0.6207; 0.6189 0.6535 0.8730; 0.5685 0.9087 0.1706; 0.6810 0.9103 0.4253; 0.5633 0.9127 0.6794; 0.6722 0.9084 0.9273; 0.8861 0.0970 0.1177; 0.8681 0.1012 0.3755; 0.8840 0.1014 0.6261; 0.8599 0.1075 0.8739; 0.8170 0.3359 0.1785; 0.9325 0.3366 0.4324; 0.8184 0.3346 0.6859; 0.9428 0.3330 0.9379; 0.8940 0.6114 0.1267; 0.8718 0.6050 0.3746; 0.8804 0.6034 0.6247; 0.8716 0.6077 0.8778; 0.8253 0.8424 0.1811; 0.9347 0.8404 0.4265; 0.8155 0.8415 0.6767; 0.9345 0.8572 0.9245"}}, "run_times": ["one phase's search with PET-MAD, and its r²SCAN+rVV10 relaxations in our DFT code, 5 runs (95 atoms): 831 to 2,025 s each on 4 vCPUs (AMD EPYC).", "one phase's search with PET-MAD, and its r²SCAN+rVV10 relaxations in our DFT code, 5 runs (95 atoms): 923 to 1,705 s each on 8 vCPUs (AMD EPYC).", "tighter r²SCAN+rVV10 relaxations of the phases in our DFT code, 6 runs (95 atoms): 49 to 106 s each on 8 vCPUs (AMD EPYC, Intel Xeon).", "one phase's r²SCAN+rVV10 relaxations in our DFT code as a clamped film, with starts and steps from PET-MAD, 5 runs (95 atoms): 145 to 912 s each on 8 vCPUs (AMD EPYC, Intel Xeon).", "r²SCAN+rVV10 single points in our DFT code, with a search for lower electronic states and Bader charges (95 atoms): 2,068 s on 8 vCPUs (Intel Xeon).", "the phases, bands and saddle relaxed again in r²SCAN, in our DFT code, with steps from PET-MAD (95 atoms): 3,284 s on 8 vCPUs (Intel Xeon).", "tighter r²SCAN relaxations of the phases in our DFT code (95 atoms): 562 s on 8 vCPUs (Intel Xeon).", "r²SCAN single points in our DFT code, with a search for lower electronic states (95 atoms): 5,332 s on 8 vCPUs (Intel Xeon).", "the phases, bands and saddle relaxed again in PBEsol, in our DFT code, with steps from PET-MAD (95 atoms): 1,200 s on 8 vCPUs (AMD EPYC).", "tighter PBEsol relaxations of the phases in our DFT code (95 atoms): 542 s on 8 vCPUs (Intel Xeon).", "PBEsol single points in our DFT code, with a search for lower electronic states (95 atoms): 290 s on 8 vCPUs (AMD EPYC).", "the phases, bands and saddle relaxed again in LDA, in our DFT code, with steps from PET-MAD (95 atoms): 2,612 s on 8 vCPUs (Intel Xeon).", "tighter LDA relaxations of the phases in our DFT code (95 atoms): 389 s on 8 vCPUs (Intel Xeon).", "LDA single points in our DFT code, with a search for lower electronic states (95 atoms): 330 s on 8 vCPUs (Intel Xeon).", "HSE06 single points in our DFT code, with a search for lower electronic states (95 atoms): 2,943 s on 16 vCPUs (AMD EPYC).", "HSE06 single points in our DFT code, with a search for lower electronic states (95 atoms): 14 s on one H100."]}